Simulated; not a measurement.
{"title": "HF breaking the last Si–O back bond of (*O)Si(OH)₃, on α-quartz SiO₂(0001) with 9.7 geminal silanols per nm² (after 1 H₂O)", "sort": "cleavage of the last back bond", "process": "chemical etching, by neutral molecules or atoms in a vacuum, with no ions, light or solvent", "equation": "(*O)Si(OH)₃ + HF(g) → *OH + SiF(OH)₃(g)", "notation": "A star marks an atom that is bound to the rest of the solid, a dot a dangling bond, and (g) one molecule or atom in the gas.", "surface": "α-quartz SiO₂(0001) with 9.7 geminal silanols per nm². The surface had already been through (*O)₂Si(OH)₂ + H₂O(g) → (*O)Si(OH)₃ + *OH. Each earlier step gave the lowest such product that a search found, whatever its barrier.", "molecules": ["HF, hydrogen fluoride"], "series": [{"series": "A molecule breaks one of a surface atom's bonds (the proton's relay: none; the surface: α-quartz SiO₂(0001) with 9.7 geminal silanols per nm²; the site: 1; the bond: to *O (a back bond); the atom's end groups: (OH)₃; the atom's bonds to the solid: 1; the earlier steps: 1 × H₂O)", "what_changes": "the etchant", "here": "HF"}, {"series": "A molecule breaks one of a surface atom's bonds (the etchant: HF; the proton's relay: none; the surface: α-quartz SiO₂(0001) with 9.7 geminal silanols per nm²; the site: 1; the atom's end groups at first: (OH)₂; the kind of bond: one to the solid; the earlier steps' gas: H₂O)", "what_changes": "the number of earlier steps on that atom", "here": "1, (*O)Si(OH)₃, bond to *O (a back bond)"}], "method": {"slab": "The slab was cut from the bulk crystal, with five planes of Si. Its lowest layers are held at the bulk's places, and their cut bonds are capped with OH. Its top was annealed with the learned potential PET-MAD-S 1.6, and r²SCAN+rVV10 then chose among several forms. For this record DFT relaxed all but the 56 held atoms of the slab's 150 (Si₃₅H₃₀O₈₅), in a periodic cell of 12.88 by 12.88 Å at 120° (1.44 nm²) that is 25 Å high. The cell's sides and the held atoms' places were set beforehand, with our DFT code, another plane-wave PAW code.", "dft": "Plane-wave PAW DFT in VASP 6.6.1, with a cutoff of 500 eV, the Γ point alone, Gaussian smearing of 0.01 eV and a dipole correction. Each gas is one molecule in a box, at the same cutoff. The PAW datasets are VASP's F_GW_new, H_GW, O_GW_new and Si, whose projectors are applied in real space on slabs. Structures were converged on r²SCAN+rVV10's own forces, to 0.03 eV/Å unless a doubt says otherwise, by our optimiser, in which a learned potential only chooses the next point. Each energy is then a single point from a fresh start, with its total moment held at a whole number. Where a closed shell on a slab had orbitals that polarise easily, or a narrow gap, a start with opposed moments was tried too, and a triplet if that won, if the gap was narrow or, in r²SCAN+rVV10, if one atom had filled and empty levels close together. A molecule with a small gap was tried at other total moments. Other methods began from r²SCAN+rVV10's moments, and on a slab kept an open shell's total. The lowest state is given, and that search can miss a lower one. The values in HSE06-D3(BJ), rev-vdW-DF2 and RPBE are such single points on r²SCAN+rVV10's structures, and not those methods' own minima or saddles. RPBE has no dispersion term, so can put a state that dispersion binds, as it does a large adsorbed molecule, far too high. Short launches in RPBE start each run, seed its spins, and print the charges of r²SCAN+rVV10's orbitals, which they then hold still. Their energies and forces, of which VASP can warn, aren't used. HSE06's exact exchange is on VASP's coarser grid (PRECFOCK = Fast), which by an estimate puts about 1% of such cases off by 0.02 to 0.05 eV, or over 10% of a small value.", "search": "Paths were searched with the potential PET-MAD (PET-MAD-S 1.6, learned from r²SCAN without spin), with D3(BJ) added. From 1 choice of reacting atoms it relaxed 164 poses with the bonds half made, tried to climb from 14 of them to saddles, and drove the bonds from 16 other starts, and found 12 paths, repeats included. 4 of the lowest paths were then tried in DFT. The record gives one that runs downhill from the gas if there is one, and otherwise the lowest, preferring those without side reactions. Each saddle has a negative curvature in DFT, and was followed down on both sides. A lower path, or another reaction altogether, may exist. Any barrier between the gas and the path's start wasn't searched for in DFT. Beside those counts, a second search from 25 new starts, with another learned potential, offered DFT two further paths. The lowest product was also sought by a second search, from new starts. Adsorbed forms were then sought again, by 268 relaxations on PET-MAD, this time also keeping those in which a proton passes to a base. DFT relaxed 2 of the new forms, which gave the adsorbed complex. That further search for adsorbed forms also began on O atoms within 5.8 Å of the reacting atom, as it did in only a few like steps.", "clusters": "A value “on a cluster” is the slab's in HSE06-D3(BJ), plus the named method's less HSE06-D3(BJ)'s on H7FO4Si2, which is cut from each structure around the reacting atoms, with H on its 3 cut bonds. A gas is its own cluster. Those runs are PySCF's, all-electron and scalar-relativistic (X2C), with density fitting and no counterpoise correction. The functionals are in x2c-TZVPPall with added diffuse functions, and the VV10 and rVV10 terms are evaluated on densities that were converged without them. CCSD(T) is on restricted Hartree–Fock orbitals in x2c-TZVPPall, with a frozen core, and without the empty natural orbitals that MP2 and HSE06 hardly fill. MP2 adds those orbitals and the step to x2c-QZVPPall with diffuse functions, without extrapolating. Whatever the cluster leaves out, such as most of a molecule's binding by dispersion, stays the hybrid's. As a test of the cut, the change from r²SCAN+rVV10 to HSE06-D3(BJ) in the reaction energy differs by 0.09 eV between cluster and slab, or 19% of that value. In six steps of deposition, ωB97M-V's values on a cluster lay a mean 0.07 eV (6%) from its values on the whole slab in our DFT code, mostly binding more, and 0.19 eV (25%) for one adsorption.", "zero_point_terms": "They are harmonic, from the vibrations of 11 atoms at and around the reacting bonds, with all the others held. DFT's are from central differences of 0.03 Å, which soften the turning of an X–H, so that a free H₂'s or HF's reads up to about 200i cm⁻¹. "}, "known_errors": ["Where 17 saddles from the same search were set against experiments, mostly for small molecules on silicon and metals, r²SCAN+rVV10's energy from the gas was off by 0.38 eV on average (70% of their mean size), and too low in 16. Against seven measured activation energies of eliminations from silanes, halodisilanes and germanes in the gas, r²SCAN+rVV10 with zero-point terms was off by 0.18 eV on average (8%), and missed our mark on the changes between like reactions (0.28 eV off, or about 100% of their mean size). On those molecules ωB97M-V (7%) and CCSD(T) (5%) met our marks. The highest step of one atom's removal didn't predict the measured activation energies of eight whole etches of Si and SiO₂, and missed our mark. Three of those, all by halogens or their atoms, had a stage for which no path to a stable product was found, and the other five were off by 0.8 eV on average (about 80%). These checks, and any counts of repeated searches, are from calculations in our DFT code, another code. The quickest 26 of 28 steps that were searched afresh in both codes had the same sort of outcome, though in one a search found only a part of the path. Their r²SCAN+rVV10 barriers and other energies differed by a mean 0.018 eV (under 2%), and by at most 0.05 eV but for two reaction energies (0.13 and 0.28 eV), whose searches probably found different products. The other 2 weren't compared.", "In a random 44 steps with a whole barrier, a harder search from another seed moved that by a mean 0.04 eV (3%), and lowered no highest saddle by over 0.05 eV, but in two it found only a barrier 0.3 or 0.5 eV (5 or 48%) higher. Of eight with a partial or stray path, it lowered one by 1.05 eV (75% of those barriers' mean). Of 11 with no barrier, it gave a saddle in one. ", "Energies are electronic ones, extrapolated to no smearing, with no zero-point, thermal or entropy terms and no spin–orbit coupling. They hold for this slab and coverage, and the slab's size wasn't varied for this case.", "A lower adsorbed form may still lie nearby. ", "A surface that earlier steps prepared may not be in its lowest form. "], "doubts": ["Some of these results are doubtful; see the notes after them."], "reacting_bonds": {"mechanism_searched": "The reacting Si atom gains F, and the O atom from which it parts gains H.", "site_and_mechanism": "directly", "bonds_to_form": ["Si85–F151", "O78–H152"], "bonds_to_break": ["F151–H152", "Si85–O78"]}, "outcome": "Two saddles were found on the path.", "values": [{"quantity": "barrier", "definition": "The energy of saddle 1 less that of the adsorbed complex. It's the path's largest rise from a minimum to a later saddle. The path itself starts 0.76 eV above the latter, and no barrier between those two was calculated.", "eV": {"r²SCAN+rVV10": 1.45, "CCSD(T) on a cluster": null, "HSE06-D3(BJ)": 1.65, "rev-vdW-DF2": 1.49, "RPBE": 1.82, "ωB97M-V on a cluster": null}, "agreement": "The slab's 3 methods with dispersion span 0.20 eV, or 14% of r²SCAN+rVV10's value.", "zero_point_term_to_add_eV": {"r²SCAN+rVV10": -0.05}}, {"quantity": "saddle's energy from the gas", "definition": "The energy of saddle 1 less that of the reactants apart. It's negative where the saddle lies below the gas's level.", "eV": {"r²SCAN+rVV10": 0.73, "CCSD(T) on a cluster": 1.08, "HSE06-D3(BJ)": 0.96, "rev-vdW-DF2": 0.8, "RPBE": 1.38, "ωB97M-V on a cluster": 0.96}, "agreement": "The slab's 3 methods with dispersion agree on the sign, and span 0.23 eV, or 32% of r²SCAN+rVV10's value. RPBE, without dispersion, has the same sign as r²SCAN+rVV10.", "zero_point_term_to_add_eV": {"r²SCAN+rVV10": 0.04}}, {"quantity": "reverse barrier", "definition": "The energy of saddle 1 less that of the path's end. It's the largest such rise on the way back from the path's end.", "eV": {"r²SCAN+rVV10": 1.47, "CCSD(T) on a cluster": 1.83, "HSE06-D3(BJ)": 1.71, "rev-vdW-DF2": 1.59, "RPBE": 2.36, "ωB97M-V on a cluster": 1.73}, "agreement": "The slab's 3 methods with dispersion span 0.24 eV, or 16% of r²SCAN+rVV10's value.", "zero_point_term_to_add_eV": {"r²SCAN+rVV10": -0.07}}, {"quantity": "adsorption energy", "definition": "The energy of the adsorbed complex less that of the reactants apart. It's negative where the gas binds, before it reacts. Only places near the reacting sites were searched.", "eV": {"r²SCAN+rVV10": -0.72, "CCSD(T) on a cluster": null, "HSE06-D3(BJ)": -0.69, "rev-vdW-DF2": -0.7, "RPBE": -0.44, "ωB97M-V on a cluster": null}, "agreement": "The slab's 3 methods with dispersion agree on the sign, and span 0.03 eV, or 4% of r²SCAN+rVV10's value. RPBE, without dispersion, has the same sign as r²SCAN+rVV10.", "zero_point_term_to_add_eV": {"r²SCAN+rVV10": 0.09}}, {"quantity": "reaction energy", "definition": "The energy of the products apart less that of the reactants apart. It's negative where the step releases energy. The surface after was relaxed from this path's end, and may not be in its lowest form.", "eV": {"r²SCAN+rVV10": 0.46, "CCSD(T) on a cluster": 0.42, "HSE06-D3(BJ)": 0.43, "rev-vdW-DF2": 0.37, "RPBE": -0.58, "ωB97M-V on a cluster": 0.41}, "agreement": "The slab's 3 methods with dispersion agree on the sign, and span 0.09 eV, or 20% of r²SCAN+rVV10's value. RPBE, without dispersion, has the opposite sign to r²SCAN+rVV10.", "zero_point_term_to_add_eV": {"r²SCAN+rVV10": 0.04}}, {"quantity": "reaction energy before anything leaves", "definition": "The energy of the path's end less that of the reactants apart.", "eV": {"r²SCAN+rVV10": -0.75, "CCSD(T) on a cluster": -0.74, "HSE06-D3(BJ)": -0.76, "rev-vdW-DF2": -0.79, "RPBE": -0.98, "ωB97M-V on a cluster": -0.77}, "agreement": "The slab's 3 methods with dispersion agree on the sign, and span 0.04 eV, or 5% of r²SCAN+rVV10's value. RPBE, without dispersion, has the same sign as r²SCAN+rVV10.", "zero_point_term_to_add_eV": {"r²SCAN+rVV10": 0.1}}, {"quantity": "desorption energy of what leaves", "definition": "The energy of the products apart less that of the path's end. It includes the surface's relaxation afterwards, and no barrier to it was searched for.", "eV": {"r²SCAN+rVV10": 1.21, "CCSD(T) on a cluster": 1.17, "HSE06-D3(BJ)": 1.18, "rev-vdW-DF2": 1.16, "RPBE": 0.4, "ωB97M-V on a cluster": 1.18}, "agreement": "The slab's 3 methods with dispersion agree on the sign, and span 0.05 eV, or 4% of r²SCAN+rVV10's value. RPBE, without dispersion, has the same sign as r²SCAN+rVV10.", "zero_point_term_to_add_eV": {"r²SCAN+rVV10": -0.07}}], "rate_constants": {"about": "log₁₀ of rates in s⁻¹ over one saddle at one site, by harmonic transition-state theory. Each takes its method's energies, and r²SCAN+rVV10's quantum vibrations of the atoms that the zero-point terms cover, with those under 50 cm⁻¹ raised to that. The spread is that of the methods with dispersion. It isn't the whole error, since tunnelling, other paths, anharmonic motion and the other atoms' entropy are left out. None is given where a barrier is too low for the theory, or from a molecule that the method binds by under 3kT. They haven't been checked against measurements, and aren't rates of growth or etching.", "tables": [{"of": "From the gas over saddle 1. It's for a free site and an ideal gas at 1 Torr, and holds while adsorbed molecules mostly desorb again. None is given where they would mostly fill the site.", "rates": [{"celsius": 250, "log10_per_second": {"r²SCAN+rVV10": -4.9, "CCSD(T) on a cluster": -8.4, "HSE06-D3(BJ)": -7.1, "rev-vdW-DF2": -5.6, "RPBE": -11.2, "ωB97M-V on a cluster": -7.2}, "spread_in_decades": 3.5}, {"celsius": 600, "log10_per_second": {"r²SCAN+rVV10": -2.0, "CCSD(T) on a cluster": -4.1, "HSE06-D3(BJ)": -3.4, "rev-vdW-DF2": -2.5, "RPBE": -5.8, "ωB97M-V on a cluster": -3.4}, "spread_in_decades": 2.1}]}, {"of": "From the adsorbed complex over saddle 1. The molecule can desorb instead, so this doesn't rank gases by how readily they react.", "rates": [{"celsius": 25, "log10_per_second": {"r²SCAN+rVV10": -11.3, "HSE06-D3(BJ)": -14.8, "rev-vdW-DF2": -12.1, "RPBE": -17.6}, "spread_in_decades": 3.5}, {"celsius": 250, "log10_per_second": {"r²SCAN+rVV10": -1.1, "HSE06-D3(BJ)": -3.1, "rev-vdW-DF2": -1.6, "RPBE": -4.7}, "spread_in_decades": 2.0}, {"celsius": 600, "log10_per_second": {"r²SCAN+rVV10": 4.3, "HSE06-D3(BJ)": 3.1, "rev-vdW-DF2": 4.0, "RPBE": 2.2}, "spread_in_decades": 1.2}]}, {"of": "Backwards from the path's end over saddle 1. The molecule can desorb instead, so this doesn't rank gases by how readily they react.", "rates": [{"celsius": 25, "log10_per_second": {"r²SCAN+rVV10": -12.4, "CCSD(T) on a cluster": -18.4, "HSE06-D3(BJ)": -16.5, "rev-vdW-DF2": -14.5, "RPBE": -27.4, "ωB97M-V on a cluster": -16.8}, "spread_in_decades": 6.0}, {"celsius": 250, "log10_per_second": {"r²SCAN+rVV10": -2.3, "CCSD(T) on a cluster": -5.7, "HSE06-D3(BJ)": -4.6, "rev-vdW-DF2": -3.4, "RPBE": -10.8, "ωB97M-V on a cluster": -4.8}, "spread_in_decades": 3.4}, {"celsius": 600, "log10_per_second": {"r²SCAN+rVV10": 3.1, "CCSD(T) on a cluster": 1.1, "HSE06-D3(BJ)": 1.7, "rev-vdW-DF2": 2.4, "RPBE": -2.0, "ωB97M-V on a cluster": 1.6}, "spread_in_decades": 2.0}]}]}, "notes": ["A separate search over sites and conformers found no product of this equation alone that lies more than 0.05 eV below this path's.", "CCSD(T) on a cluster gave no energy for the adsorbed complex. That calculation wasn't run.", "ωB97M-V on a cluster gave no energy for the adsorbed complex. That calculation wasn't run."], "states": {"about": "All of these are r²SCAN+rVV10's, unless a key names another method. An atom's number is its place in the cell, and a bonded neighbour is any atom within about 1.3 times the sum of the covalent radii, which at a saddle can be a mere contact. Energies count from the surface before the step, with any arriving gas far away. An imaginary wavenumber is from DFT's curvature along a direction that the optimiser's model gave, so its size is roughly a lower limit. Stiff vibrations are the harmonic ones above 1300 cm⁻¹, of the atoms around the reacting bonds alone. A slab's gap and edges are those of the whole thin slab at its k-points, surface states and underside included, so they aren't the material's own. Where a molecule has no bound empty level, its LUMO is a state of its box. The dipole is the whole cell's, and is positive where its positive end is on top. Bader's charges are from VASP's smooth valence density, in basins that critic2 found, and in tests lay up to 0.23 e from those of our DFT code (about 6% of Si's, and 10% of H's). ", "in_order": [{"state": "the surface before the step", "is": "a minimum", "lengths_Å": {"Si85–O78": 1.63}, "stiff_vibrations_per_cm": [3459, 3663, 3857], "bonded_neighbours_Å": {"O78": "Si66 1.63, Si85 1.63", "Si85": "O140 1.62, O120 1.63, O148 1.63, O78 1.63"}, "bader_charges_e": {"O78": -1.63, "Si85": 3.23}, "gap_eV": {"r²SCAN+rVV10": 6.31, "HSE06-D3(BJ)": 7.48}, "band_edges_from_the_vacuum_eV": {"r²SCAN+rVV10": {"highest_filled": -7.95, "lowest_empty": -1.64}, "HSE06-D3(BJ)": {"highest_filled": -8.87, "lowest_empty": -1.39}}, "dipole_e_Å": 0.16, "angles_deg": {"Si85–O78–Si66": 146}}, {"state": "the arriving gas", "is": "a molecule of HF", "lengths_Å": {"F151–H152": 0.92}, "stiff_vibrations_per_cm": [4055], "bonded_neighbours_Å": {"F151": "H152 0.92", "H152": "F151 0.92"}, "bader_charges_e": {"F151": -0.77, "H152": 0.77}, "homo_lumo_gap_eV": {"r²SCAN+rVV10": 9.72, "HSE06-D3(BJ)": 10.73}}, {"state": "the adsorbed complex", "is": "a minimum off the path, the lowest that was found with the gas whole, which may lie at another site", "energy_eV": -0.72, "lengths_Å": {"F151–H152": 0.98, "H152–O138": 1.48, "F151–H147": 1.59}, "stiff_vibrations_per_cm": [2814, 3292, 3432, 3858], "bonded_neighbours_Å": {"O138": "H145 0.99, Si90 1.63", "H147": "O140 0.99", "F151": "H152 0.98", "H152": "F151 0.98"}, "bader_charges_e": {"O138": -1.51, "H147": 0.7, "F151": -0.79, "H152": 0.75, "sum over the atoms from the gas": -0.04}, "gap_eV": {"r²SCAN+rVV10": 6.41, "HSE06-D3(BJ)": 7.56}, "dipole_e_Å": 0.21}, {"state": "the path's start", "is": "a minimum", "energy_eV": 0.04, "lengths_Å": {"Si85–F151": 2.83, "O78–H152": 1.85, "F151–H152": 0.94, "Si85–O78": 1.65}}, {"state": "saddle 1", "is": "a saddle", "energy_eV": 0.73, "lengths_Å": {"Si85–F151": 2.0, "O78–H152": 1.14, "F151–H152": 1.23, "Si85–O78": 1.75}, "angles_deg": {"H152–F151–Si85": 72, "O78–Si85–F151": 70, "F151–H152–O78": 133, "Si85–O78–H152": 85}, "imaginary_wavenumber_per_cm": 632, "stiff_vibrations_per_cm": [1958, 3671, 3701, 3841], "bonded_neighbours_Å": {"O78": "H152 1.14, Si66 1.67, Si85 1.75", "Si85": "O148 1.63, O140 1.65, O120 1.66, O78 1.75, F151 2.00", "F151": "H152 1.23, Si85 2.00", "H152": "O78 1.14, F151 1.23"}, "bader_charges_e": {"O78": -1.57, "Si85": 3.23, "F151": -0.81, "H152": 0.7}, "gap_eV": {"r²SCAN+rVV10": 6.27, "HSE06-D3(BJ)": 7.46}, "dipole_e_Å": -0.02}, {"state": "intermediate 1", "is": "a minimum", "energy_eV": 0.08, "lengths_Å": {"Si85–F151": 1.66, "O78–H152": 1.03, "F151–H152": 2.12, "Si85–O78": 1.88}}, {"state": "saddle 2", "is": "a saddle", "energy_eV": 0.12, "lengths_Å": {"Si85–F151": 1.62, "O78–H152": 1.0, "F151–H152": 2.27, "Si85–O78": 2.14}, "angles_deg": {"H152–F151–Si85": 77, "O78–Si85–F151": 76, "F151–H152–O78": 82, "Si85–O78–H152": 97}, "stiff_vibrations_per_cm": [1320, 3066, 3781, 3783, 3808], "bonded_neighbours_Å": {"O78": "H152 1.00, Si66 1.64, Si85 2.14", "Si85": "F151 1.62, O148 1.65, O120 1.65, O140 1.67, O78 2.14", "F151": "Si85 1.62", "H152": "O78 1.00"}, "bader_charges_e": {"O78": -1.53, "Si85": 3.24, "F151": -0.86, "H152": 0.71}, "gap_eV": {"r²SCAN+rVV10": 6.25, "HSE06-D3(BJ)": 7.43}, "dipole_e_Å": 0.09}, {"state": "the path's end", "is": "a minimum", "energy_eV": -0.75, "lengths_Å": {"Si85–F151": 1.59, "O78–H152": 0.98, "F151–H152": 3.1, "Si85–O78": 3.79}, "stiff_vibrations_per_cm": [3286, 3433, 3562, 3860], "bonded_neighbours_Å": {"O78": "H152 0.98, Si66 1.63", "Si85": "F151 1.59, O140 1.60, O120 1.62, O148 1.65", "F151": "Si85 1.59", "H152": "O78 0.98"}, "bader_charges_e": {"O78": -1.5, "Si85": 3.24, "F151": -0.85, "H152": 0.69}, "gap_eV": {"r²SCAN+rVV10": 6.42, "HSE06-D3(BJ)": 7.61}, "dipole_e_Å": 0.04}, {"state": "the surface after the step", "is": "a minimum", "lengths_Å": {"O78–H152": 0.98}, "stiff_vibrations_per_cm": [3427], "bonded_neighbours_Å": {"O78": "H152 0.98, Si66 1.63", "H152": "O78 0.98"}, "bader_charges_e": {"O78": -1.5, "H152": 0.69}, "gap_eV": {"r²SCAN+rVV10": 6.24, "HSE06-D3(BJ)": 7.42}, "band_edges_from_the_vacuum_eV": {"r²SCAN+rVV10": {"highest_filled": -8.13, "lowest_empty": -1.89}, "HSE06-D3(BJ)": {"highest_filled": -9.07, "lowest_empty": -1.65}}, "dipole_e_Å": -0.02}, {"state": "the leaving gas", "is": "a molecule of SiH₃O₃F", "lengths_Å": {"Si85–F151": 1.58}, "stiff_vibrations_per_cm": [3858, 3866, 3874], "bonded_neighbours_Å": {"Si85": "F151 1.58, O140 1.62, O120 1.62, O148 1.63", "F151": "Si85 1.58"}, "bader_charges_e": {"Si85": 3.25, "F151": -0.85}, "homo_lumo_gap_eV": {"r²SCAN+rVV10": 7.46, "HSE06-D3(BJ)": 8.2}}]}, "structures": {"about": "Positions in Å of the reacting groups and the atoms that hold them, with the vacuum along +z. The minima and saddles are r²SCAN+rVV10's. The slab is periodic in its plane, so two bonded atoms may be printed a cell apart.", "the path's start": "Si66 4.19 0.91 12.58; O78 3.81 -0.12 13.79; Si85 3.39 -0.15 15.38; O120 4.22 1.02 16.16; H127 4.71 0.76 16.94; O140 3.91 -1.54 16.08; H147 3.42 -2.34 15.87; O148 1.80 0.12 15.55; H150 1.24 -0.26 14.85; F151 2.66 -2.49 13.96; H152 3.12 -1.81 13.49", "saddle 1": "Si66 4.17 0.89 12.50; O78 3.80 -0.29 13.62; Si85 3.33 -0.57 15.28; O120 4.27 0.68 15.85; H127 4.42 0.68 16.80; O140 3.98 -1.78 16.20; H147 3.58 -2.65 16.04; O148 1.82 -0.04 15.58; H150 1.10 -0.47 15.09; F151 2.72 -2.10 14.15; H152 3.26 -1.28 13.41", "saddle 2": "Si66 4.14 0.96 12.48; O78 3.55 -0.06 13.61; Si85 3.41 -0.64 15.67; O120 4.46 0.63 15.77; H127 4.84 0.67 16.66; O140 3.92 -1.35 17.09; H147 3.54 -2.21 17.27; O148 1.91 0.03 15.78; H150 1.14 -0.54 15.74; F151 3.27 -2.03 14.86; H152 2.71 -0.49 13.29", "the path's end": "Si66 4.19 0.91 12.47; O78 3.92 -0.20 13.64; Si85 1.81 -0.78 16.73; O120 1.25 -0.19 18.13; H127 1.26 -0.77 18.89; O140 1.59 -2.37 16.71; H147 2.06 -3.01 16.15; O148 1.05 0.05 15.53; H150 0.07 -0.07 15.50; F151 3.34 -0.40 16.51; H152 3.13 -0.75 13.44"}, "notes_on_the_results": {"doubts": ["The path's start lies 0.76 eV above the adsorbed complex. No path up to it was converged, so a higher saddle may lie there."]}, "run_times": ["search for the lowest product with the learned potential PET-MAD and D3(BJ), 2 runs (150 to 152 atoms): 759 to 803 s each on 16 vCPUs (AMD EPYC).", "relaxations with the learned potential PET-MAD and D3(BJ) (150 atoms): 854 s on 8 vCPUs (Intel Xeon).", "search for the step's paths with the learned potential PET-MAD and D3(BJ) (152 atoms): 5,297 s on 16 vCPUs (Intel Xeon).", "starts for a second search with the learned potential PET-MAD and D3(BJ) (152 atoms): 396 s on 8 vCPUs (Intel Xeon).", "searches for saddles and their ends with a learned potential, and not DFT (152 atoms): 60 s on one shared H100.", "single points on a second search's paths with the learned potential PET-MAD and D3(BJ) (152 atoms): 241 s on 4 vCPUs (AMD EPYC).", "first guesses at the step's saddles with the learned potential PET-MAD and D3(BJ) (152 atoms): 676 s on 16 vCPUs (AMD EPYC).", "relaxations with a learned potential, and not DFT (144 atoms): 35 s on one shared H100.", "checks of the proposed structures with the learned potential PET-MAD and D3(BJ) (152 atoms): 64 s on 8 vCPUs (AMD EPYC).", "search for adsorbed complexes with the learned potential PET-MAD and D3(BJ), 2 runs (152 atoms): 1,041 to 1,145 s each on 16 vCPUs (AMD EPYC).", "single points of a molecule or a capped cluster in HSE06-D3(BJ), ωB97M-V, r²SCAN+rVV10, in a triple-zeta basis, in PySCF, 7 runs (2 to 14 atoms): 10 to 84 s each on 8 vCPUs (AMD EPYC, Intel Xeon).", "CCSD(T) of a molecule or a capped cluster in a triple-zeta basis, with MP2 in a quadruple-zeta one, in PySCF, 4 runs (2 to 12 atoms): 10 to 102 s each on 8 vCPUs (AMD EPYC, Intel Xeon).", "CCSD(T) of a molecule or a capped cluster in a triple-zeta basis, with MP2 in a quadruple-zeta one, in PySCF, 3 runs (14 atoms): 181 to 197 s each on 16 vCPUs (AMD EPYC)."]}